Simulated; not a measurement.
{"formula": "RbTlCuBr4", "space_group": "P2_1", "property": "magnetic ground state among collinear orders", "method": {"name": "r²SCAN+U+rVV10 (U = 3 eV on Cu)", "program": "dft", "known_error": "It can choose the wrong order, or give one to a crystal that really has none, and on three antiferromagnets of divalent Cu in our tests, r²SCAN with a U made the strongest coupling 1.3 to 1.9 times the measured one. Its competing phases and elements may have used any of our builds. Put on one zero, their energies agreed within 0.13 meV per atom in nine of ten, but about one magnetic run in fifty ended in another state."}, "notes": ["The moments are spins alone, and a site's is that within a sphere whose radius is about 0.4 of its atom's shortest bond.", "A label such as Br4 counts that element's sites, in the structure's order.", "The values with spin–orbit coupling rest on a further run, with no atom moved and the spins started along c. All the others leave it out.", "In our tests on five chlorides and bromides, the gap in r²SCAN with a U was up to 1.5 eV too narrow.", "Where Cu is beyond divalent, the gap and the moments can be false: r²SCAN with a U gave both to LaCuO₃, whose films are paramagnetic metals (Wang et al., arXiv:2504.07369, 2025).", "With a U, an order of the d orbitals can distort a crystal far more than it really does."], "caution": "Some of these results are doubtful; see the notes after them.", "structure": {"cell": {"a": 7.009, "b": 6.948, "c": 9.533, "beta": 109.11}, "sites": [["Rb", "2a", 0.1964, 0, 0.0162], ["Tl", "2a", 0.3376, 0.9769, 0.5999], ["Cu", "2a", 0.1795, 0.4867, 0.7615], ["Br", "2a", 0.0328, 0.7176, 0.3285], ["Br", "2a", 0.0674, 0.2287, 0.2908], ["Br", "2a", 0.3383, 0.5123, 0.0308], ["Br", "2a", 0.4401, 0.4446, 0.6559]], "relaxed_in": "r²SCAN+U+rVV10 (U = 3 eV on Cu)", "starting_structure": "a calculated one from the Alexandria database"}, "values": {"magnetic_order": "antiferromagnetic", "kind_of_order_is_decided_in_this_method": true, "net_moment_μB_per_formula_unit": 0.0, "site_moments_μB": {"Cu": [0.45, -0.45], "Br4": [0.05, -0.05], "Br3": [0.04, -0.04], "Br2": [0.09, -0.09], "Br1": [0.09, -0.09]}, "with_spin_orbit": {"sizes_of_spin_moments_μB": {"Cu": 0.44}}, "without_it_on_the_same_k_points": {"sizes_of_spin_moments_μB": {"Cu": 0.45}}, "list_of_orders": [{"order": "the ground state's order (spins opposed in half of the Cu–Cu pairs at 5.91 Å, half at 6.33 Å, half at 6.82 Å, none at 7.00 Å and all at 7.05 Å)", "energy_meV_per_magnetic_atom": -14.2}, {"order": "spins opposed in half of the Cu–Cu pairs at 5.91 Å, half at 6.33 Å, half at 6.82 Å, all at 7.00 Å and all at 7.05 Å", "energy_meV_per_magnetic_atom": -14.0}, {"order": "spins opposed in none of the Cu–Cu pairs at 5.91 Å, none at 6.33 Å, all at 6.82 Å, all at 7.00 Å and none at 7.05 Å", "energy_meV_per_magnetic_atom": 0.0}, {"order": "parallel spins", "energy_meV_per_magnetic_atom": 0}, {"order": "spins opposed in all of the Cu–Cu pairs at 5.91 Å, all at 6.33 Å, none at 6.82 Å, all at 7.00 Å and none at 7.05 Å", "energy_meV_per_magnetic_atom": 0.1}]}, "ground_state": {"method": "r²SCAN+U+rVV10", "program": "dft", "energy_above_hull_meV_per_atom": 37}, "notes_on_the_results": {"notes": ["By their coarse meshes of k-points, the list's energies can be several meV off.", "The crystal's relaxation began in space group P2_1/m with 14 atoms in the primitive cell, and didn't keep that symmetry.", "Spins are opposed in half of the Cu–Cu pairs at 5.92 Å and in half at 6.29 Å. The spins form (010) layers 3.5 Å apart, two up and two down.", "This is the lowest state found from 11 collinear starts. The list's distances and energies, per Cu, are from rougher runs with fewer k-points, on the structure relaxed from parallel spins. With the two compared states relaxed and with the full k-points, this state lies 17.4 meV per Cu below parallel spins. The list leaves out further states, from +0.2 up.", "The electrons with a U may settle in several states, and this is the lowest that a search found in this cell. The orbitals with a U have less symmetry than the starting structure, and the atoms were free to follow. A run that starts from free atoms' orbitals, with high parallel spins, ends instead in a metal. Before DFT's relaxation, which may have begun from a structure that a learned potential had relaxed, that lies 9 meV per atom above the lowest state that a search of the orbitals finds."]}}